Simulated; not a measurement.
{"material": "amorphous SiO₂/largely crystalline HfO₂ with an oxide layer of 50% Ac and 50% Hg", "family": "dipole layers between amorphous silica and largely crystalline hafnia", "design": {"dopant": "Hg", "codopant": "Ac", "share": 50}, "added_cations_1e14_per_cm2": {"Ac": 3.63, "Hg": 3.63}, "method": "Learned potentials made this structure. NEP89 quenched the two films, and PET-MAD relaxed them, and then, with every mass set to 25 u, melted the middle of the stack at 5000 K, held it at 3200 K for 4.5 ps, cooled it to 1400 K in 9 ps and then to 100 K, and relaxed it. r²SCAN at 500 eV (PAW, Γ point, dipole correction) then relaxed it for up to 12 steps, towards 0.12 eV/Å. Atoms tagged 0 stayed where the potentials put them, and those tagged 2 moved as one body. The undoped stacks' and crystalline oxides' values were calculated beforehand in the DFT code, with the same PAW files. A threshold shift is the vacuum step of a blank, which is the same stack with a layer of HfO₂, less this stack's.", "check_against_measurements": "This method missed its check: for six elements, differences between mean shifts were 0.32 V off, where 0.25 was allowed and predicting no change gives 0.44. That supports a large change's direction, and not its size. The other quantities are unchecked. No measured shift was compared for Ac. No measured shift was compared for Hg.", "limits": "There is no silicon channel, gate metal or fixed charge, and the layer was put at the interface by hand. The potentials have no explicit long-range electrostatics. PET-MAD's energies favour large dipoles more than r²SCAN's do, so it probably exaggerates differences between layers. The slab's free faces can set its gap. The melt's height is fixed by an assumed volume for each oxide, which the added thickness mostly repeats.", "note": "This is one small glass. Its step scatters from glass to glass by 0.6 to 1.2 V, depending on the layer, so only the mean of many is a prediction. A state's shares are as the DFT code divides it among the atoms, and another division would give other shares.", "zero_of_the_shifts": "The blank only adds HfO₂ to HfO₂, which should shift nothing, yet its vacuum step lies 0.26 ± 0.05 V from that of the stack with no layer, for an unknown cause. So the zero of these shifts is unsure by about that much, and those from the blank were mostly more negative than the measured ones.", "left_out_of_the_mean_because": "the gap was under 0.2 eV", "r2SCAN": {"vacuum_step_hafnia_less_silica_eV": -0.829, "slab_gap_eV": 0.016, "highest_filled_state_shares": {"O": 0.95, "Si": 0.0, "Hf": 0.03, "Hg": 0.0, "Ac": 0.01}, "lowest_empty_state_shares": {"O": 0.94, "Si": 0.0, "Hf": 0.04, "Hg": 0.01, "Ac": 0.01}, "threshold_shift_V": -0.763, "largest_force_left_eV_per_angstrom": 0.546, "dopants": {"Ac": {"effective_coordination_number": 6.33, "oxygen_bond_angstrom": 2.572, "share_of_its_oxygens_on_Si": 0.32, "share_of_its_oxygens_on_Hf": 0.72}, "Hg": {"effective_coordination_number": 1.72, "oxygen_bond_angstrom": 2.137, "share_of_its_oxygens_on_Si": 0.57, "share_of_its_oxygens_on_Hf": 0.43}}, "Si_O_Si_bridges": 43, "oxygens_on_one_Si": 10, "O_O_bonds": 0}, "structure_from_the_learned_potentials": {"cell_angstrom": [10.5, 10.5, 29.0], "elements": "O O O Si O Si O Si O O O Si Si O Si O Si O O Si O O O Si Si O O O Si Si O Si O Si O Si O Si O Si O O Si O Si O O O O Si O O O O O O O O O O Si O Si O Si O O O O O Si O O O O O Hf O Hf Hf Hf Hf O O O O Hf O O Hf O O Hf O O Hf O O Hf O O O Hf O O O O Hf O Hf Hf O O O Hf O Hf O Hf O Hf O O Hf O O O O O O O O O O Hf Hf O Hf O Hf O O Hf O Hg O O O Ac Ac O Ac O O Ac Hg Hg O Hg O O O", "tags": "000101100101110000010110110111000110101010011011010010101100001101010001111121112211212122222212221121112121221222111212111222212112112122122112111111111111111111", "positions_angstrom": [[5.747, 2.725, 7.523], [1.735, 3.892, 5.554], [0.318, 4.396, 7.701], [6.214, 3.092, 9.052], [6.294, 5.914, 7.383], [4.686, 4.002, 11.449], [1.465, 3.911, 9.934], [0.259, 4.372, 6.074], [9.318, 0.576, 5.293], [5.969, 6.271, 14.24], [5.131, 6.697, 5.287], [9.612, 8.792, 11.273], [0.438, 4.977, 9.217], [7.861, 8.871, 18.234], [8.843, 1.992, 5.953], [10.344, 5.91, 5.67], [7.461, 5.685, 8.485], [9.013, 8.357, 5.933], [1.593, 8.544, 7.657], [6.743, 7.999, 10.52], [6.5, 4.325, 5.332], [5.574, 8.833, 9.733], [0.654, 2.198, 11.817], [5.953, 2.95, 5.934], [1.421, 7.99, 9.17], [6.226, 7.632, 12.014], [3.918, 0.04, 8.52], [9.629, 5.115, 10.115], [9.599, 4.559, 15.392], [4.221, 8.943, 8.857], [9.634, 3.344, 5.463], [9.035, 6.769, 6.135], [1.346, 0.962, 8.325], [1.568, 3.566, 11.504], [5.955, 3.218, 12.166], [6.416, 5.857, 5.754], [0.309, 8.7, 10.106], [2.049, 9.017, 6.174], [6.55, 1.842, 10.081], [10.226, 0.905, 8.356], [7.068, 6.547, 9.819], [4.352, 7.884, 7.626], [3.193, 3.701, 6.282], [1.26, 6.409, 9.128], [5.138, 6.781, 12.968], [0.735, 9.336, 5.317], [2.929, 8.438, 9.804], [4.692, 5.516, 11.993], [9.304, 1.963, 7.522], [6.782, 1.825, 11.752], [8.743, 6.346, 7.707], [9.842, 10.011, 7.629], [0.93, 4.751, 12.384], [4.4, 3.028, 5.369], [8.114, 8.867, 10.561], [3.531, 5.275, 6.764], [5.021, 3.913, 9.844], [3.2, 3.333, 11.775], [7.236, 1.981, 5.618], [2.794, 10.474, 6.282], [9.833, 9.723, 6.029], [7.792, 6.409, 5.179], [9.823, 1.299, 11.442], [9.897, 10.261, 12.001], [3.943, 6.858, 6.39], [9.745, 1.108, 9.852], [7.516, 4.09, 8.802], [9.638, 7.536, 12.243], [2.828, 7.73, 5.576], [3.059, 2.506, 7.405], [2.815, 0.906, 7.634], [6.295, 0.67, 12.766], [2.034, 0.496, 19.734], [0.514, 7.456, 18.182], [8.264, 10.403, 15.191], [5.753, 0.673, 16.435], [0.592, 5.666, 23.39], [4.161, 2.445, 17.887], [4.308, 6.913, 19.646], [3.457, 0.951, 16.676], [2.343, 8.33, 22.286], [7.591, 5.667, 23.39], [4.916, 7.744, 17.847], [3.275, 2.29, 15.171], [7.593, 6.919, 21.807], [9.37, 1.938, 19.747], [9.342, 8.33, 22.288], [5.606, 2.82, 20.208], [7.59, 4.195, 22.003], [5.839, 3.079, 22.292], [0.591, 9.445, 22.003], [9.34, 4.519, 23.818], [7.593, 0.414, 23.396], [7.59, 1.668, 21.815], [10.274, 10.277, 18.387], [0.592, 0.413, 23.397], [5.846, 9.767, 23.818], [2.342, 4.517, 23.82], [5.758, 6.497, 16.332], [2.466, 2.919, 20.185], [7.594, 9.448, 21.999], [5.989, 5.776, 19.691], [0.621, 6.005, 19.556], [0.681, 4.736, 15.706], [5.836, 1.711, 23.769], [9.124, 5.77, 19.694], [2.34, 6.959, 23.758], [5.965, 9.621, 17.925], [5.841, 6.962, 23.76], [4.09, 5.666, 23.388], [8.656, 10.466, 19.592], [4.088, 4.193, 22.0], [9.34, 9.765, 23.821], [9.343, 1.709, 23.769], [1.582, 9.34, 18.701], [9.135, 8.535, 20.279], [6.213, 10.258, 14.776], [2.339, 1.707, 23.771], [3.016, 8.295, 15.248], [5.839, 4.521, 23.814], [4.001, 1.631, 19.728], [5.912, 8.378, 20.145], [3.858, 7.712, 13.32], [2.339, 3.076, 22.295], [0.591, 6.918, 21.805], [4.092, 6.919, 21.805], [2.344, 9.764, 23.816], [9.034, 6.074, 15.063], [9.344, 6.96, 23.762], [1.677, 1.828, 17.383], [2.48, 8.183, 20.108], [0.591, 1.666, 21.813], [2.784, 5.761, 19.074], [7.486, 6.449, 17.493], [9.34, 3.078, 22.294], [7.633, 7.124, 19.529], [4.088, 1.668, 21.813], [5.844, 8.33, 22.286], [2.363, 9.521, 16.832], [4.094, 0.414, 23.396], [4.096, 9.446, 22.002], [0.662, 4.182, 18.753], [0.819, 2.118, 19.191], [0.592, 4.193, 22.003], [8.674, 1.769, 15.791], [8.816, 3.661, 16.579], [6.408, 8.602, 15.839], [3.627, 6.58, 15.895], [9.289, 8.078, 16.383], [2.722, 4.341, 17.031], [9.253, 3.752, 14.017], [6.938, 3.773, 18.522], [1.112, 8.01, 14.792], [4.205, 10.433, 18.528], [8.74, 5.287, 12.33], [1.216, 6.241, 13.778], [2.824, 9.798, 11.748], [4.113, 9.998, 14.933], [2.968, 1.197, 13.463], [6.945, 0.625, 18.892], [8.426, 2.043, 11.892], [5.365, 4.712, 16.975]]}, "structure_after_r2SCAN": {"cell_angstrom": [10.5, 10.5, 29.0], "elements": "O O O Si O Si O Si O O O Si Si O Si O Si O O Si O O O Si Si O O O Si Si O Si O Si O Si O Si O Si O O Si O Si O O O O Si O O O O O O O O O O Si O Si O Si O O O O O Si O O O O O Hf O Hf Hf Hf Hf O O O O Hf O O Hf O O Hf O O Hf O O Hf O O O Hf O O O O Hf O Hf Hf O O O Hf O Hf O Hf O Hf O O Hf O O O O O O O O O O Hf Hf O Hf O Hf O O Hf O Hg O O O Ac Ac O Ac O O Ac Hg Hg O Hg O O O", "tags": "000101100101110000010110110111000110101010011011010010101100001101010001111121112211212122222212221121112121221222111212111222212112112122122112111111111111111111", "positions_angstrom": [[5.747, 2.725, 7.523], [1.735, 3.892, 5.554], [0.318, 4.396, 7.701], [6.251, 3.076, 9.015], [6.294, 5.914, 7.383], [4.774, 3.968, 11.395], [1.554, 3.902, 9.856], [0.259, 4.372, 6.074], [9.318, 0.576, 5.293], [6.408, 5.992, 13.895], [5.131, 6.697, 5.287], [9.704, 8.863, 11.277], [0.492, 4.972, 9.207], [8.753, 9.195, 17.724], [8.843, 1.992, 5.953], [10.344, 5.91, 5.67], [7.461, 5.685, 8.485], [9.013, 8.357, 5.933], [1.593, 8.544, 7.657], [6.854, 8.061, 10.441], [6.5, 4.325, 5.332], [5.669, 8.879, 9.66], [0.771, 2.246, 11.763], [5.953, 2.95, 5.934], [1.487, 7.978, 9.169], [6.381, 7.726, 11.946], [3.918, 0.04, 8.52], [9.685, 5.129, 10.097], [10.336, 4.471, 15.103], [4.278, 8.954, 8.842], [9.634, 3.344, 5.463], [9.035, 6.769, 6.135], [1.346, 0.962, 8.325], [1.68, 3.602, 11.431], [6.022, 3.139, 12.09], [6.416, 5.857, 5.754], [0.416, 8.706, 10.139], [2.049, 9.017, 6.174], [6.664, 1.814, 9.969], [10.226, 0.905, 8.356], [7.104, 6.58, 9.79], [4.352, 7.884, 7.626], [3.193, 3.701, 6.282], [1.314, 6.404, 9.102], [5.422, 6.704, 12.832], [0.735, 9.336, 5.317], [3.006, 8.396, 9.789], [4.839, 5.514, 11.847], [9.304, 1.963, 7.522], [6.924, 1.827, 11.604], [8.743, 6.346, 7.707], [9.842, 10.011, 7.629], [1.141, 4.89, 12.221], [4.4, 3.028, 5.369], [8.247, 8.892, 10.483], [3.531, 5.275, 6.764], [5.043, 3.855, 9.792], [3.294, 3.335, 11.742], [7.236, 1.981, 5.618], [2.794, 10.474, 6.282], [9.833, 9.723, 6.029], [7.792, 6.409, 5.179], [9.921, 1.378, 11.423], [9.989, 10.341, 11.978], [3.943, 6.858, 6.39], [9.769, 1.135, 9.846], [7.516, 4.09, 8.802], [9.723, 7.69, 12.351], [2.828, 7.73, 5.576], [3.059, 2.506, 7.405], [2.815, 0.906, 7.634], [6.537, 0.551, 12.489], [2.958, 0.761, 19.34], [1.312, 7.693, 17.828], [8.785, 10.524, 14.687], [6.464, 0.517, 16.101], [1.541, 5.961, 22.908], [4.978, 2.632, 17.341], [5.145, 7.206, 19.177], [4.255, 0.934, 16.392], [3.292, 8.625, 21.804], [8.54, 5.961, 22.908], [5.755, 8.093, 17.36], [3.952, 2.23, 14.882], [8.541, 7.214, 21.325], [10.195, 2.698, 19.677], [10.29, 8.624, 21.806], [6.563, 3.158, 19.737], [8.538, 4.49, 21.521], [6.787, 3.374, 21.81], [1.539, 9.74, 21.521], [10.288, 4.813, 23.336], [8.541, 0.709, 22.914], [8.538, 1.963, 21.333], [11.02, 11.048, 18.463], [1.54, 0.708, 22.915], [6.794, 10.062, 23.336], [3.29, 4.811, 23.338], [6.503, 6.584, 15.959], [3.388, 3.252, 19.726], [8.543, 9.742, 21.517], [6.895, 6.239, 19.31], [1.546, 6.263, 19.162], [1.428, 4.685, 15.234], [6.785, 2.006, 23.287], [10.008, 6.095, 19.32], [3.288, 7.254, 23.276], [6.823, 9.883, 17.808], [6.79, 7.256, 23.278], [5.039, 5.961, 22.906], [9.386, 11.114, 19.639], [5.036, 4.488, 21.518], [10.288, 10.06, 23.339], [10.291, 2.004, 23.287], [2.006, 9.583, 18.573], [10.144, 8.992, 19.794], [6.796, 10.124, 14.352], [3.287, 2.001, 23.289], [3.595, 8.321, 15.28], [6.787, 4.816, 23.332], [4.929, 2.033, 19.283], [6.88, 8.806, 19.653], [4.187, 7.609, 13.336], [3.288, 3.371, 21.813], [1.54, 7.213, 21.323], [5.04, 7.214, 21.323], [3.292, 10.059, 23.334], [9.646, 5.94, 14.789], [10.292, 7.254, 23.28], [2.544, 2.008, 17.168], [3.312, 8.483, 19.675], [1.54, 1.961, 21.331], [3.676, 6.014, 18.694], [8.326, 6.751, 17.122], [10.288, 3.373, 21.812], [8.609, 7.543, 19.06], [5.037, 1.962, 21.331], [6.793, 8.625, 21.804], [2.98, 9.709, 16.797], [5.042, 0.708, 22.914], [5.044, 9.741, 21.52], [1.525, 4.443, 18.29], [1.637, 2.421, 18.977], [1.54, 4.488, 21.521], [9.264, 1.802, 15.457], [9.706, 3.592, 16.383], [7.313, 8.316, 14.918], [4.387, 6.608, 15.794], [9.814, 8.243, 15.633], [3.464, 4.412, 16.623], [9.803, 3.6, 13.84], [8.229, 4.241, 18.406], [1.735, 8.125, 14.601], [5.126, 10.757, 18.327], [8.9, 5.322, 12.392], [1.703, 6.412, 13.46], [2.881, 9.71, 11.695], [4.694, 9.925, 14.778], [3.268, 1.124, 13.318], [7.875, 1.032, 18.585], [8.53, 2.158, 11.835], [6.396, 4.855, 16.793]]}, "run_times": ["melt and quench of 2 cells with the learned potential PET-MAD, 64 runs (162 atoms): 2,187 to 12,971 s each on 4 vCPUs (AMD EPYC, Intel Xeon).", "r²SCAN relaxation, 117 runs (162 atoms): 395 to 4,771 s each on 16 vCPUs (AMD EPYC, Intel Xeon).", "HSE06 single point (162 atoms): 1,364 s on 16 vCPUs (AMD EPYC)."]}